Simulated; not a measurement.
{"formula": "RaMnO2Br", "space_group": "Cmcm", "property": "relaxed structure and formation energy", "method": {"name": "r²SCAN+U (U = 1.7 eV on Mn)", "program": "dft", "known_error": "On oxides and halides with a U in our tests, it missed measured formation enthalpies by 0.03 eV per atom and volumes by 1% on average."}, "notes": ["DFT took every step of the relaxation. No distortion of lower symmetry was looked for, except any that an order of spins or orbitals brings, so the crystal may be unstable against one.", "The values with spin–orbit coupling rest on a further run, with no atom moved and the spins started along c. All the others leave it out.", "The hull is built from a list of measured and predicted phases of these elements, in the same method. Most of those were relaxed by a learned potential and then loosely by DFT, which in a few left the potential's cell as it was.", "The energies of the metals with a U, and of O₂, F₂ and Cl₂, each have a shift that is fitted to measured formation enthalpies.", "The formation energy is relative to bcc Ra, Mn's fitted energy, O₂'s fitted energy and solid Br₂.", "Our list of phases has no other structure of this formula, so none was compared.", "Nearly all the compounds of Ra from which the hull is built are copies of like elements' compounds, so a missing competing phase is likelier than usual.", "Radium has no stable isotope, so this crystal is radioactive.", "In our tests on oxides, the gap in r²SCAN with a U missed measured ones by 0.5 eV on average, and was about as often too wide as too narrow.", "r²SCAN+U can choose the wrong magnetic order, or give one to a crystal that really has none."], "caution": "Some of these results are doubtful; see the notes after them.", "values": {"formation_energy_eV_per_atom": -2.406, "energy_above_hull_meV_per_atom": 0, "band_gap_eV": 3.36, "gap_is_direct": true, "least_direct_gap_eV": 3.36, "density_g_per_cm3": 5.53, "volume_Å3_per_atom": 23.58, "magnetic_order": "antiferromagnetic", "kind_of_order_is_decided_in_this_method": true, "net_moment_μB_per_formula_unit": 0.0, "formation_energy_with_spin_orbit_eV_per_atom": -2.404, "band_gap_with_spin_orbit_eV": 3.35, "dimensions_of_bonding": 3, "is_polar": false, "nearest_neighbours_Å": {"Mn–O": 1.89, "Ra–O": 2.8, "Mn–Br": 3.27}, "neighbours": {"Ra": "4 O at 2.80 Å and 4 Br at 3.45 Å", "Mn": "4 O at 1.89 Å, 2 Mn at 2.77 Å and 1 Br at 3.27 Å [MnO₄ square, angles 86 to 94°]", "O": "2 Mn at 1.89 Å (94° apart) and 2 Ra at 2.80 Å", "Br": "1 Mn at 3.27 Å and 4 Ra at 3.45 Å"}, "shortest_distances_of_other_pairs_Å": {"Ra–Mn": 3.52}, "lowest_mixture_of_other_formulas": [{"formula": "Ra4OBr6", "space_group": "P6_3mc", "share_of_atoms": 0.367, "formation_energy_eV_per_atom": -2.597, "structure_is_by_analogy": true}, {"formula": "RaMnO3", "space_group": "P6_3/mmc", "share_of_atoms": 0.333, "formation_energy_eV_per_atom": -2.487, "structure_is_by_analogy": true}, {"formula": "Mn3O4", "space_group": "I4_1/amd", "share_of_atoms": 0.233, "formation_energy_eV_per_atom": -2.061}, {"formula": "MnO", "space_group": "Fm-3m", "share_of_atoms": 0.067, "formation_energy_eV_per_atom": -1.97, "structure_is_from": "the Materials Project"}], "energy_above_that_mixture_meV_per_atom": -12}, "structure": {"cell": {"a": 6.149, "b": 13.835, "c": 5.544}, "sites": [["Ra", "4c", 0, 0.1188, 0.25], ["Mn", "4c", 0, 0.4956, 0.25], ["O", "8e", 0.2908, 0, 0], ["Br", "4c", 0, 0.7323, 0.25]], "relaxed_in": "r²SCAN+U (U = 1.7 eV on Mn)", "before_relaxation": {"source": "a guess, made by putting other elements into another crystal's structure, with its cell estimated from like compounds, by learned potentials and a fit to DFT's volumes", "space_group": "Cmcm", "cell": {"a": 6.034, "b": 15.098, "c": 5.425}, "sites": [["Ra", "4c", 0, 0.1174, 0.25], ["Mn", "4c", 0, 0.4944, 0.25], ["O", "8e", 0.2863, 0, 0], ["Br", "4c", 0, 0.7337, 0.25]]}}, "notes_on_the_results": {"notes": ["Through its 4 O and 4 Br, Ra shares faces with 2 Mn, edges with 6 Ra, and corners with 4 Ra and 6 Mn. Through its 4 O and 1 Br, Mn shares faces with 2 Ra, edges with 2 Mn, and corners with 6 Ra.", "The relaxed crystal is itself among the listed phases, one built by analogy with a form of BaMnO₂Br.", "Occupations of the d shells' natural orbitals, out of 1 for each spin, with U = 1.7 eV on Mn: Mn, majority 1.00, 0.99 × 2, 0.96, 0.48 and minority 0.29, 0.11, 0.10 × 2, 0.07.", "The electrons with a U may settle in several states, and this is the lowest that a search found in this cell.", "The band gap is direct, at a point near k = (0.44, 0, 0.5). The valence bands are as high at the zone-boundary point k = (0.5, 0.5, 0.5), to within 0.01 eV. The conduction bands are as low at the zone-boundary point k = (0.5, 0.5, 0.5), to within 0.01 eV. Here k is in the reciprocal axes of the conventional cell."]}, "run_times": {"relaxation_and_ground_state": ["r²SCAN+U single point, 21 runs (spin-polarised): from 23 s (10 atoms, 36 k-points, light settings) to 99 s (10 atoms, 160 k-points) on 4 vCPUs (Intel Xeon), summing to 19 min.", "r²SCAN+U single point, 4 runs (20 atoms, spin-polarised, light settings): from 7 s (18 k-points) to 42 s (36 k-points) on 16 vCPUs, summing to 74 s.", "r²SCAN+U search for the lowest filling of the orbitals, 2 runs (10 atoms, spin-polarised, light settings): 25 s (3×3×3 k-mesh) and 37 s (15 k-points) on 4 vCPUs (Intel Xeon).", "r²SCAN+U relaxation (10 atoms, 36 k-points, spin-polarised, 8 steps): 3.5 min on 4 vCPUs (Intel Xeon).", "r²SCAN+U relaxation, 4 runs (spin-polarised): from 22 s (10 atoms, 48 k-points, 2 steps) to 2.3 min (20 atoms, 18 k-points, 8 steps) on 16 vCPUs (Intel Xeon), summing to 4.6 min.", "r²SCAN+U single point with band energies, 2 runs (10 atoms, 160 k-points, spin-polarised): 17 s (bands at 17 k-points) and 48 s (bands at 73 k-points) on 16 vCPUs.", "r²SCAN+U single point with band energies (10 atoms, 36 k-points, bands at 11 k-points, spin-polarised): 54 s on 4 vCPUs (Intel Xeon).", "r²SCAN+U+SOC single point with band energies (10 atoms, 36 k-points, bands at 11 k-points): 40 s on 16 vCPUs (AMD EPYC).", "Together these used 3.6 vCPU-hours."]}}